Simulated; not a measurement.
{"formula": "Mn2SiF8", "space_group": "C2/m", "property": "effective masses", "method": {"name": "r²SCAN+U without spin–orbit coupling or phonons, as the bare bands' conductivity masses, averaged over each edge's carriers at 300 K", "program": "The DFT code and BoltzTraP2 26.3.1"}, "notes": ["A carrier's mass is the harmonic mean over directions.", "The distance to the next band is the least at one k-point, among the states within 0.1 eV of the edge.", "The moments are held in their order, which a real crystal may have lost at 300 K. Another order, even of nearly the same energy, can halve or double a heavy mass.", "Values are capped at 50 mₑ. A heavier mass is only rough, and the interpolation's noise can make it far too light.", "These masses can depend strongly on the U, and with the same U two codes differed by a quarter in one of our tests. Real carriers in such a crystal may hop as small polarons, which are left out.", "The remaining notes are on the crystal's structure and ground state.", "In our tests on five chlorides and bromides, the gap in r²SCAN with a U was up to 1.5 eV too narrow. We have tested no fluoride, whose gap may be several eV too narrow.", "r²SCAN+U can choose the wrong magnetic order, or give one to a crystal that really has none."], "caution": "Some of these results are doubtful; see the notes after them.", "values": {"electron_mass_mₑ": 0.55, "electron_masses_by_direction_mₑ": {"at 27° from [101]": 0.53, "along b": 0.55, "at 12° from [10−1]": 0.57}, "electron_density_of_states_mass_mₑ": 0.54, "effective_density_of_conduction_states_at_300_K_per_cm3": 1e+19, "distance_to_the_next_conduction_band_of_its_spin_eV": 0.83, "hole_mass_mₑ": 13, "hole_masses_by_direction_mₑ": {"along c": 4.5, "normal to the bc plane": "over 50", "along b": "over 50"}, "hole_density_of_states_mass_mₑ": 19, "effective_density_of_valence_states_at_300_K_per_cm3": 2.1e+21, "distance_to_the_next_valence_band_of_its_spin_eV": 0.33}, "structure": {"cell": {"a": 8.738, "b": 6.752, "c": 4.301, "beta": 107.3}, "sites": [["Mn", "4i", 0.3448, 0, 0.6579], ["Si", "2a", 0, 0, 0], ["F", "4i", 0.1212, 0, 0.768], ["F", "4i", 0.4058, 0, 0.2051], ["F", "8j", 0.1187, 0.1771, 0.2405]], "relaxed_in": "r²SCAN+U (U = 1.7 eV on Mn)", "starting_structure": "a calculated one from the Alexandria database"}, "ground_state": {"method": "r²SCAN+U", "program": "dft", "energy_above_hull_meV_per_atom": 43, "magnetic_order": "antiferromagnetic"}, "notes_on_the_results": {"notes": ["Holes: 4.46 mₑ along c, 80 normal to the bc plane and 580 along b, with a harmonic mean of 12.6. Their density-of-states mass, with all bands and valleys, is 19.4 mₑ. At the edge's own wavevector, the next band of its spin lies 0.51 eV lower. Among the states within 0.1 eV of the edge, that vertical distance falls to about 0.33 eV.", "The magnetic cell is twice as large as the crystal's primitive cell. That folds the bands, so the next band can be the same one, brought from another wavevector.", "The remaining notes are on the crystal's structure and ground state.", "The crystal's relaxation moved far from the starting structure."], "on_the_method": {"known_error": "We have no test on magnets or on bands as narrow as its holes', whose masses depend strongly on the functional and the U, and whose real carriers often hop as small polarons."}}, "run_times": {"this_property": ["r²SCAN+U single point with band energies, 6 runs (22 atoms, 180 k-points, spin-polarised): from 12 s (bands at 1 k-point) to 51 s (bands at 320 k-points) on 16 vCPUs (AMD EPYC), summing to 3.0 min.", "BoltzTraP2, band interpolation and Boltzmann transport (22 atoms, 8 bands, 477 irreducible k-points): 5 s on 4 vCPUs (AMD EPYC).", "Together these used 49 vCPU-minutes."]}}